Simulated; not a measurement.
{"formula": "Zn3P2S8", "space_group": "P-4n2", "property": "doping limits", "method": {"name": "r²SCAN supercells of the charged native defects, at one k-point, corrected for their size, and set against HSE06's band edges", "program": "VASP 6.6.1, with our DFT code for the band edges and the permittivity, and pydefect 0.10.1 for the correction", "known_error": "Where two crystals' limits differed by 0.75 eV or more, the one with the lower value had reached the higher measured carrier density in 26 of 26 p-type pairs, mostly against three oxides, and 36 of 47 n-type ones, and in wide gaps the limits can be too hopeful by 0.7 eV or more."}, "notes": ["The limits are from vacancies of Zn, P and S; the vacancy of a whole PS₄ ion; interstitial Zn, P and S; the antisites S on Zn, S on P, Zn on S, P on Zn, Zn on P and P on S. Net charges are in brackets, with any spin. With its electrons paired, each is taken at its usual charges, or, if it has none, at growing charges of both signs, up to one that is too great for it, and beyond 4 only as far as its ions' full charges lead. Unpaired electrons are tried where one of those states has a level for them. A listed state needn't be the defect's stable one anywhere in the gap, and at a high charge may include carriers that the host traps beside it. No molecular ion was calculated as an interstitial. The supercell has 52 atoms, and its images lie 11.1 Å apart. There, at one mean-value k-point, away from Γ, VASP relaxed 56 defect structures with PBEsol, and then, with r²SCAN, each defect's best at each charge that it held. A relaxation stops, often at its first step in the second functional, once it is predicted to gain under 4 meV more in the first or 8 meV in the second, and that gain is counted. One that runs out of steps may have up to 50 meV left. The size correction (after Kumagai and Oba) uses a static permittivity of 8.0 to 9.2 by axis.", "A limit is the Fermi level at which the first of these native defects costs nothing, and says nothing of whether a dopant dissolves or is shallow.", "The remaining notes are on the crystal's structure and ground state.", "The gap in r²SCAN is typically 20 to 30% too narrow, by our tests."], "values": {"host_band_gap_eV": 3.46, "p_type_limit_above_valence_band_eV": 0.61, "n_type_limit_below_conduction_band_eV": 1.64, "growth_for_these_limits": "the best for each doping"}, "structure": {"cell": {"a": 7.833, "c": 9.096}, "sites": [["Zn", "2a", 0, 0, 0], ["Zn", "4h", 0, 0.5, 0.0154], ["P", "4f", 0.2423, 0.2577, 0.25], ["S", "8i", 0.0235, 0.7485, 0.8622], ["S", "8i", 0.0312, 0.237, 0.3749]], "relaxed_in": "r²SCAN", "starting_structure": "a measured one from the Crystallography Open Database"}, "ground_state": {"method": "r²SCAN", "program": "our DFT code", "energy_above_hull_meV_per_atom": 0, "magnetic_order": "none"}, "notes_on_the_results": {"notes": ["Aligned by the mean electrostatic potential, HSE06's valence-band top lies 0.44 eV below r²SCAN's, and its conduction-band bottom 0.30 eV above r²SCAN's, whose gap is 2.72 eV with the supercell's settings. The chemical potentials are bounded by the crystal's competing phases, calculated in our DFT code with r²SCAN at 0 K. Any lower form of its own formula is ignored.", "p-type limit: 0.61 eV, counted from the valence-band top into the gap. With the Fermi level there, interstitial Zn (2+) costs nothing. This is in the growth that favours p-type doping most, with chemical potentials, counted from the elements at 0 K, of −1.99 eV for Zn, −0.79 eV for P and 0.00 eV for S, in equilibrium with elemental S and solid Zn₄(P₂S₆)₃ from the Materials Project.", "In that growth, with the Fermi level at the valence-band top, the formation energies, in the order in which the donors would pin it, are −1.21 eV for interstitial Zn (2+), 0.32 eV for Zn on S (3+, spin 1/2), 0.26 eV for Zn on S (2+), 0.47 eV for P on Zn (3+), 0.72 eV for Zn on S (4+), 0.43 eV for the S vacancy (2+), 0.59 eV for P on Zn (2+, spin 1/2), 1.57 eV for interstitial P (4+, spin 1/2), 2.18 eV for interstitial P (5+), 1.07 eV for S on Zn (2+), 1.86 eV for the PS₄ vacancy (3+), 0.81 eV for the S vacancy (+, spin 1/2), 0.94 eV for S on Zn (+, spin 1/2), 1.46 eV for S on P (+), 1.67 eV for interstitial Zn (+, spin 1/2) and 3.82 eV for the PS₄ vacancy (2+, spin 1/2). Where a defect costs more at a greater charge, by these energies it never takes that charge with the Fermi level in the gap. Interstitial Zn (2+) has 4 S at 2.33 Å.", "n-type limit: 1.64 eV, counted from the conduction-band bottom into the gap. With the Fermi level there, the Zn vacancy (2−) costs nothing. This is in the growth that favours n-type doping most, with chemical potentials, counted from the elements at 0 K, of −1.82 eV for Zn, −0.48 eV for P and −0.14 eV for S, in equilibrium with solid ZnS from the Materials Project and solid Zn₄(P₂S₆)₃ from the Materials Project.", "In that growth, with the Fermi level at the conduction-band bottom, the formation energies, in the order in which the acceptors would pin it, are −3.29 eV for the Zn vacancy (2−), −0.38 eV for the Zn vacancy (−, spin 1/2), −1.00 eV for Zn on P (3−), −0.40 eV for Zn on P (2−, spin 1/2), −0.16 eV for interstitial S (2−), 0.03 eV for the P vacancy (4−, spin 1/2), 0.09 eV for the P vacancy (5−), 0.02 eV for P on S (−), 0.08 eV for the S vacancy (2−), 0.27 eV for interstitial S (3−, spin 1/2), 1.78 eV for Zn on S (4−), 0.63 eV for the S vacancy (−, spin 1/2), 2.74 eV for Zn on S (2−), 1.38 eV for interstitial S (−, spin 1/2) and 3.73 eV for Zn on S (−, spin 1/2). Where a defect costs more at a greater charge, by these energies it never takes that charge with the Fermi level in the gap. For a lower form of Zn on S (4−) there is only a rough estimate from PBEsol, by which it would pin the Fermi level later. Around the Zn vacancy (2−), its 4 nearest S (at first 2.34 Å away) move about 0.1 Å inwards.", "HSE06 often falls short in a gap this wide. DD-RSH-CAM, a hybrid whose exact exchange follows the crystal's screening in r²SCAN, puts the band edges 4.1 eV apart, by our DFT code and without spin–orbit coupling. With its edges in place of HSE06's, the same defects would give a p-type limit of 0.94 eV and an n-type limit of 1.91 eV. In our tests on four oxides and nitrides, published n-type limits lay within about 0.2 eV of DD-RSH-CAM's, and three p-type ones between the two hybrids'.", "S on Zn (4+) and S on Zn (3+) are left out, since each doesn't hold that charge here, and takes electrons from the valence band or from distant atoms. Zn on S (3−) is left out, since it doesn't hold that charge here, and gives electrons to the conduction band or to distant atoms. Whether a defect holds a charge was tested only in PBEsol or r²SCAN, so a state that is left out might be held with the Fermi level between r²SCAN's band edge and HSE06's. A hole or an electron in a wide orbital that is made of a band's own states is taken to move with that band's edge from r²SCAN to HSE06. The formation energies above include that change, which is 0.30 eV for interstitial Zn (+, spin 1/2) and 0.44 eV for the Zn vacancy (−, spin 1/2)."]}, "run_times": {"this_property": ["Our DFT code, r²SCAN single point (26 atoms, 3×3×3 k-mesh): 17 s on 4 vCPUs (AMD EPYC).", "Our DFT code, HSE06 single point with band energies (26 atoms, 3×3×3 k-mesh, bands at 1 k-point): 2.6 min on 16 vCPUs (AMD EPYC).", "Our DFT code, r²SCAN single point with band energies (26 atoms, 32 k-points, bands at 4 k-points): 17 s on 4 vCPUs (AMD EPYC).", "Our DFT code, r²SCAN DFPT Γ-point phonons, permittivity and Born charges with their ground state (26 atoms, 36 k-points, further k-points of its own for the field's response): 1.7 min on 16 vCPUs (AMD EPYC).", "pydefect, finite-size charge corrections, 87 runs: 2 to 3 s each on 4 vCPUs, summing to 3.1 min.", "Our DFT code, r²SCAN DFPT permittivity and Born charges with their ground state (26 atoms, 36 k-points, further k-points of its own for the field's response): 21 s on 16 vCPUs (AMD EPYC).", "Our DFT code, RPA@r²SCAN dielectric matrix at one q-point with its ground state (26 atoms, 1 k-point, 2,328 empty bands, 100 eV screening cutoff): 56 s on 16 vCPUs (AMD EPYC).", "Our DFT code, DD-RSH-CAM single point (26 atoms, 3×3×3 k-mesh): 1.8 min on 16 vCPUs (AMD EPYC).", "Our DFT code, DD-RSH-CAM's screened stand-in single point with band energies (26 atoms, 3×3×3 k-mesh, bands at 1 k-point): 3.4 min on 16 vCPUs (AMD EPYC).", "Its runs, timed or not, include those on the perfect crystal, and any on an element, but not those behind its hull of competing phases."]}}